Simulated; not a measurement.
{"formula": "Cs4Mo5O15(P2O7)", "space_group": "C222_1", "property": "electric field gradients and quadrupole couplings", "method": {"name": "r²SCAN", "program": "dft", "known_error": "In our tests on 74 crystals, 83 quadrupole couplings of various elements lay typically 10% from the measured ones, and within 25% four times in five, though small ones can be far off."}, "notes": ["The gradients are for atoms at rest. Vzz is the tensor's principal value of largest size. A coupling is the size of eQVzz/h, for the isotope's tabulated quadrupole moment Q (Stone, IAEA, INDC(NDS)-0833, 2021). A site's number counts its element's sites in the structure's order.", "The remaining notes are on the crystal's structure and ground state.", "In a wide-gap oxide of Ti, V, Nb, Ta, Mo or W, the gap in r²SCAN is typically 0 to 15% below the measured edge of absorption, by our tests."], "caution": "Some of these results are doubtful; see the notes after them.", "structure": {"cell": {"a": 6.647, "b": 20.632, "c": 18.078}, "sites": [["Cs", "4a", 0.0268, 0, 0], ["Cs", "4b", 0, 0.0892, 0.25], ["Cs", "8c", 0.0167, 0.269, 0.9028], ["Mo", "4b", 0, 0.2714, 0.25], ["Mo", "8c", 0.0095, 0.4773, 0.6468], ["Mo", "8c", 0.0589, 0.3645, 0.0968], ["P", "8c", 0.219, 0.0886, 0.7633], ["O", "4b", 0, 0.5421, 0.25], ["O", "4b", 0, 0.8812, 0.25], ["O", "8c", 0.037, 0.4512, 0.4192], ["O", "8c", 0.1208, 0.3224, 0.4515], ["O", "8c", 0.1467, 0.2976, 0.1641], ["O", "8c", 0.1687, 0.3564, 0.302], ["O", "8c", 0.1745, 0.4208, 0.6133], ["O", "8c", 0.1765, 0.2193, 0.2859], ["O", "8c", 0.1898, 0.4273, 0.1875], ["O", "8c", 0.2022, 0.0292, 0.8109], ["O", "8c", 0.2193, 0.4468, 0.8795], ["O", "8c", 0.2336, 0.1379, 0.5409]], "relaxed_in": "r²SCAN", "starting_structure": "a measured one from the Crystallography Open Database"}, "values": {"sites": {"Cs1": {"Vzz_1e21_V_per_m2": 3.62, "asymmetry": 0.43, "isotope": "133Cs", "quadrupole_coupling_size_MHz": 0.3, "highest_NQR_line_MHz": 0.063}, "Cs2": {"Vzz_1e21_V_per_m2": -5.67, "asymmetry": 0.7, "isotope": "133Cs", "quadrupole_coupling_size_MHz": 0.47, "highest_NQR_line_MHz": 0.096}, "Cs3": {"Vzz_1e21_V_per_m2": -6.12, "asymmetry": 0.39, "isotope": "133Cs", "quadrupole_coupling_size_MHz": 0.508, "highest_NQR_line_MHz": 0.107}, "Mo1": {"Vzz_1e21_V_per_m2": -6.68, "asymmetry": 0.83, "isotope": "95Mo", "quadrupole_coupling_size_MHz": 3.55, "highest_NQR_line_MHz": 0.966}, "Mo2": {"Vzz_1e21_V_per_m2": 10.2, "asymmetry": 0.49, "isotope": "95Mo", "quadrupole_coupling_size_MHz": 5.45, "highest_NQR_line_MHz": 1.57}, "Mo3": {"Vzz_1e21_V_per_m2": 8.21, "asymmetry": 0.71, "isotope": "95Mo", "quadrupole_coupling_size_MHz": 4.37, "highest_NQR_line_MHz": 1.21}, "P": {"Vzz_1e21_V_per_m2": 5.0, "asymmetry": 0.4}, "O1": {"Vzz_1e21_V_per_m2": 6.71, "asymmetry": 0.41, "Vzz_axis": "along c", "isotope": "17O", "quadrupole_coupling_size_MHz": 4.15, "highest_NQR_line_MHz": 1.21}, "O2": {"Vzz_1e21_V_per_m2": 13.3, "asymmetry": 0.4, "Vzz_axis": "at 23° to its shortest bond (to P)", "isotope": "17O", "quadrupole_coupling_size_MHz": 8.25, "highest_NQR_line_MHz": 2.4}, "O3": {"Vzz_1e21_V_per_m2": 4.81, "asymmetry": 0.87, "Vzz_axis": "at 30° to its shortest bond (to Mo)", "isotope": "17O", "quadrupole_coupling_size_MHz": 2.98, "highest_NQR_line_MHz": 0.805}, "O4": {"Vzz_1e21_V_per_m2": 3.4, "asymmetry": 0.37, "Vzz_axis": "at 87° to its shortest bond (to Mo)", "isotope": "17O", "quadrupole_coupling_size_MHz": 2.11, "highest_NQR_line_MHz": 0.616}, "O5": {"Vzz_1e21_V_per_m2": 4.68, "asymmetry": 0.69, "Vzz_axis": "at 28° to its shortest bond (to Mo)", "isotope": "17O", "quadrupole_coupling_size_MHz": 2.9, "highest_NQR_line_MHz": 0.807}, "O6": {"Vzz_1e21_V_per_m2": 8.79, "asymmetry": 0.47, "Vzz_axis": "towards a neighbouring P", "isotope": "17O", "quadrupole_coupling_size_MHz": 5.44, "highest_NQR_line_MHz": 1.57}, "O7": {"Vzz_1e21_V_per_m2": 2.76, "asymmetry": 0.92, "Vzz_axis": "at 85° to its shortest bond (to Mo)", "isotope": "17O", "quadrupole_coupling_size_MHz": 1.71, "highest_NQR_line_MHz": 0.458}, "O8": {"Vzz_1e21_V_per_m2": 3.07, "asymmetry": 0.12, "Vzz_axis": "at 89° to its shortest bond (to Mo)", "isotope": "17O", "quadrupole_coupling_size_MHz": 1.9, "highest_NQR_line_MHz": 0.568}, "O9": {"Vzz_1e21_V_per_m2": 9.07, "asymmetry": 0.33, "Vzz_axis": "towards a neighbouring P", "isotope": "17O", "quadrupole_coupling_size_MHz": 5.62, "highest_NQR_line_MHz": 1.65}, "O10": {"Vzz_1e21_V_per_m2": 7.95, "asymmetry": 0.66, "Vzz_axis": "towards a neighbouring P", "isotope": "17O", "quadrupole_coupling_size_MHz": 4.92, "highest_NQR_line_MHz": 1.38}, "O11": {"Vzz_1e21_V_per_m2": 3.36, "asymmetry": 0.05, "Vzz_axis": "at 89° to its shortest bond (to Mo)", "isotope": "17O", "quadrupole_coupling_size_MHz": 2.08, "highest_NQR_line_MHz": 0.624}, "O12": {"Vzz_1e21_V_per_m2": 3.05, "asymmetry": 0.29, "Vzz_axis": "at 89° to its shortest bond (to Mo)", "isotope": "17O", "quadrupole_coupling_size_MHz": 1.89, "highest_NQR_line_MHz": 0.557}}}, "ground_state": {"method": "r²SCAN", "program": "dft", "energy_above_hull_meV_per_atom": 0, "magnetic_order": "none"}, "notes_on_the_results": {"notes": ["By Löwdin's projections, O2's p orbital along the axis of Vzz holds 1.48 electrons, and the two across it 1.81 each on average; O6's p orbital along the axis of Vzz holds 1.56 electrons, and the two across it 1.78 each on average; O9's p orbital along the axis of Vzz holds 1.56 electrons, and the two across it 1.78 each on average. These counts move charge from anions to cations, so they compare only between sites with like neighbours, and to about 0.03 electron. In our tests such counts followed large changes of a gradient, but not always those of about 10%.", "Where the asymmetry is near 1, Vzz's sign and axis say little."]}, "run_times": {"this_property": ["r²SCAN single point with electric field gradients (66 atoms, 40 k-points): 3.3 min on 16 vCPUs (Intel Xeon).", "r²SCAN single point (66 atoms, 40 k-points): 4.5 min on 16 vCPUs (Intel Xeon).", "Together these used 2.1 vCPU-hours."]}}